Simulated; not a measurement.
{"formula": "PbHfO3", "space_group": "Pbam", "property": "relaxed structure and ground state", "method": {"name": "r²SCAN", "program": "dft", "spin_orbit_shift_from": {"band gap": "r²SCAN+SOC", "formation energy": "r²SCAN+SOC"}, "in_general": "The crystal is relaxed with density functional theory in a plane-wave PAW code, using r²SCAN, a meta-GGA functional, with spin. DFT starts from a learned potential's guess (PET-MAD or PET-OMat) where that lies near the starting structure, and from the starting structure too where the guess goes far. A few collinear magnetic orders are tried wherever a moment survives, and the relaxation keeps the starting symmetry unless such an order lowers it. All this is at 0 K, for perfectly ordered crystals, without zero-point energy, spin–orbit coupling, a Hubbard U or long-range dispersion forces.", "caveats": ["In tests, the formation energies of hafnium's oxides and nitrides differed by up to 0.07 eV per atom between programs that used the same functional."]}, "caution": "Some of these results are doubtful; see the notes after them.", "values": {"volume_Å3_per_atom": 14.1, "density_g_per_cm3": 10.22, "formation_energy_eV_per_atom": -2.761, "cohesive_energy_eV_per_atom": 6.3, "band_gap_eV": 3.25, "least_direct_gap_eV": 3.25, "formation_energy_with_spin_orbit_eV_per_atom": -2.695, "band_gap_with_spin_orbit_eV": 2.93, "magnetic_order": "none"}, "structure": {"cell": {"a": 5.87, "b": 11.734, "c": 8.187}, "sites": [["Pb", "4g", 0.2062, 0.1301, 0], ["Pb", "4h", 0.1994, 0.1246, 0.5], ["Hf", "8i", 0.2413, 0.3762, 0.2504], ["O", "4e", 0, 0, 0.2927], ["O", "4f", 0, 0.5, 0.2683], ["O", "4g", 0.2039, 0.9017, 0], ["O", "4h", 0.2273, 0.8465, 0.5], ["O", "8i", 0.0286, 0.2394, 0.2221]], "relaxed_in": "r²SCAN", "starting_structure": "a measured one from the Crystallography Open Database", "before_relaxation": {"space_group": "Pbam", "cell": {"a": 5.84, "b": 11.706, "c": 8.175}, "sites": [["Pb", "4g", 0.2072, 0.1298, 0], ["Pb", "4h", 0.2114, 0.1232, 0.5], ["Hf", "8i", 0.2421, 0.3745, 0.2545], ["O", "4e", 0, 0, 0.2932], ["O", "4f", 0, 0.5, 0.265], ["O", "4g", 0.1996, 0.9017, 0], ["O", "4h", 0.2329, 0.8439, 0.5], ["O", "8i", 0.028, 0.241, 0.219]]}}, "measured": ["Measured at an unlisted temperature: a = 5.840 Å, b = 11.706 Å and c = 8.175 Å (Philosophical Magazine, Part A 79, 847, 1999; COD 1521291). The relaxed volume is 0.9% larger. In the measured cell, the relaxed fractional coordinates put every atom within 0.08 Å of its measured place."], "notes_on_the_results": {"notes": ["Relaxed PbHfO₃: space group Pbam, 40 atoms in the primitive cell, 14.10 Å³ per atom, 10.22 g/cm³", "Neighbours: Pb1 has 4 O (1 at 2.44, 2 at 2.46 and 1 at 2.68 Å) [PbO₄, all to one side, with angles of 70, 81, 95 and 121°; 4 more O at 3.04 to 3.09 Å]. Pb2 has 8 O at 2.53 to 2.97 Å [1 more O at 3.27 Å]. Hf has 6 O at 2.03 to 2.18 Å [HfO₆ octahedron, angles 82 to 98°]. O1, O3 and O4 have 2 Hf at 2.08 to 2.13 Å (156 to 161° apart) and 2 Pb at 2.44 to 2.68 Å. O2 has 2 Hf at 2.03 Å (172° apart) and 2 Pb at 2.97 Å. O5 has 2 Hf at 2.05 and 2.18 Å (162° apart) and 2 Pb at 2.46 and 2.83 Å. The shortest Pb–Hf distance is 3.38 Å and Pb–Pb 3.75 Å.", "Formation energy: −2.761 eV per atom, from fcc Pb (space group Fm-3m), hcp Hf (space group P6_3/mmc) and O₂ molecules.", "Magnetism: no moments survive from a start with parallel spins.", "Band gap (r²SCAN): 3.25 eV, direct, at Γ.", "Band gap in r²SCAN, with spin–orbit coupling: 2.93 eV, against 3.25 eV without it. The edges weren't searched for, so the gap with it may be narrower. With it the gap is direct, or nearly so.", "In r²SCAN the coupling raises the formation energy by 0.066 eV per atom, to −2.695."], "on_the_method": {"caveats": ["The edges weren't searched for, so the gap with spin–orbit coupling may be narrower. With it the gap is direct, or nearly so."]}}, "run_times": {"this_calculation": ["The learned potential PET-MAD, first guess at the structure, which DFT may not use (40 atoms): 22 s on 4 vCPUs (AMD EPYC).", "r²SCAN single point, 2 runs (40 atoms): 21 s (12 k-points) and 2.0 min (16 k-points, spin-polarised) on 4 vCPUs (AMD EPYC).", "r²SCAN single point (40 atoms, 80 k-points): 41 s on 16 vCPUs (Intel Xeon).", "r²SCAN relaxation (40 atoms, 16 k-points, 7 steps): 2.0 min on 16 vCPUs (Intel Xeon).", "r²SCAN single point with band energies, 3 runs (40 atoms, 16 k-points): from 21 s (bands at 6 k-points) to 24 s (bands at 14 k-points) on 16 vCPUs, summing to 69 s.", "r²SCAN+SOC single point with band energies (40 atoms, 12 k-points, bands at 10 k-points): 6.3 min on 16 vCPUs (Intel Xeon).", "Together these used 2.9 vCPU-hours."]}}